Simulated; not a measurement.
{"formula": "InSeS", "space_group": "P2_1/c", "property": "dielectric response", "method": {"name": "r²SCAN perturbation theory for the field, and r²SCAN+rVV10 finite displacements for the vibrations, at 0 K", "program": "dft", "known_error": "In our tests against measurements, in r²SCAN, electronic permittivities of main-group and closed-shell compounds were typically 4% too high (65 crystals), and static ones under 20 were 4% off (85, mostly measured at room temperature)."}, "notes": ["The indices and the reflectance, at normal incidence, hold well below the gap and above the vibrations, and the polarisability is by Clausius and Mossotti's relation. A single permittivity is a mean over directions, and the single index and the reflectance follow from the mean electronic permittivity. The principal indices are listed lowest first, and the birefringence is their spread.", "Tensors have x along a and y in the plane of a and b, and a Born tensor is that of the atom at its site's listed position, with a row for each direction of the field.", "The listed frequencies are harmonic, at Γ and transverse, with each degenerate set given once. Stability away from Γ wasn't calculated.", "The remaining notes are on the crystal's structure and ground state.", "The gap in r²SCAN+rVV10 is typically 20 to 30% too narrow, by our tests."], "values": {"static_permittivity": 12.1, "electronic_permittivity": 7.3, "ionic_permittivity": 4.78, "refractive_index": 2.7, "principal_refractive_indices": [2.645, 2.673, 2.786], "birefringence": 0.14, "reflectance_below_the_gap": 0.211, "electronic_polarisability_Å3_per_formula_unit": 12.5, "static_permittivity_tensor": [[11.3, 0, 0.1], [0, 13.1, 0], [0.1, 0, 11.8]], "electronic_permittivity_tensor": [[7.74, 0, 0.11], [0, 7.0, 0], [0.11, 0, 7.16]], "born_charges_e": [{"site": "In", "mean": 3.33, "tensor": [[2.57, -0.45, 0.02], [1.03, 3.63, -0.1], [-0.13, -0.37, 3.79]]}, {"site": "Se", "mean": -0.95, "tensor": [[-1.13, -0.54, -0.07], [0, -0.64, 0.07], [0.05, 0.06, -1.09]]}, {"site": "S", "mean": -2.38, "tensor": [[-1.44, 0.19, 0.06], [-0.11, -2.99, -0.23], [0.08, 0.14, -2.7]]}], "infrared_active_frequencies_cm-1": [44, 60, 81, 94, 107, 123, 134, 165, 175, 188, 199, 252, 257, 271, 310], "permittivity_that_each_adds": [0.03, 0.03, 0.12, 0.67, 0.34, 0.45, 0.04, 0.01, 0.59, 0.09, 0.19, 0.65, 1.1, 0.42, 0.04], "other_optical_frequencies_cm-1": [52, 53, 70, 79, 110, 127, 145, 152, 168, 184, 187, 222, 254, 261, 263, 286, 334, 345], "highest_polar_longitudinal_frequency_cm-1": 325}, "structure": {"cell": {"a": 5.402, "b": 8.576, "c": 6.69, "beta": 91.77}, "sites": [["In", "4e", 0.0271, 0.0781, 0.2452], ["Se", "4e", 0.3508, 0.5966, 0.5383], ["S", "4e", 0.1678, 0.1604, 0.5877]], "relaxed_in": "r²SCAN+rVV10", "starting_structure": "a calculated one from the Alexandria database"}, "ground_state": {"method": "r²SCAN+rVV10", "program": "dft", "energy_above_hull_meV_per_atom": 94, "magnetic_order": "none"}, "notes_on_the_results": {"notes": ["Of the 4.78 that the ions add to the mean permittivity, 1.10 comes from the vibration at 257 cm⁻¹ (kinetic energy 82% S and 16% In), 0.67 from that at 94 cm⁻¹ (63% Se and 34% In) and 0.65 from that at 252 cm⁻¹ (84% S and 14% In). The lowest vibration that adds 0.1 or more is at 81 cm⁻¹ (84% Se and 13% In), and adds 0.12. The polar vibrations' mean frequency, weighted by what each adds and taken over inverse squares, is 147 cm⁻¹. That leaves out those under 81 cm⁻¹, which together add only 0.06.", "The lowest optical vibration's kinetic energy is 54% In and 38% Se, and the highest one's 94% S.", "The structure's symmetry forbids piezoelectricity."]}, "run_times": {"this_property": ["r²SCAN+rVV10 finite-difference Γ-point phonons with their ground state (12 atoms, 48 k-points): 73 s on 16 vCPUs (AMD EPYC).", "r²SCAN DFPT permittivity and Born charges with their ground state (12 atoms, 48 k-points, further k-points of its own for the field's response): 29 s on 16 vCPUs (AMD EPYC).", "Together these used 27 vCPU-minutes."]}}